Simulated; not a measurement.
{"formula": "InGaSeS", "space_group": "P-3m1", "property": "dielectric response", "method": {"name": "r²SCAN perturbation theory for the field, and r²SCAN+rVV10 finite displacements for the vibrations, at 0 K", "program": "dft", "known_error": "In our tests against measurements, in r²SCAN, electronic permittivities of main-group and closed-shell compounds were typically 4% too high (65 crystals), and static ones under 20 were 4% off (85, mostly measured at room temperature)."}, "notes": ["In our tests on crystals that have gaps under 1.5 eV and no Pb or Bi, the electronic permittivity was up to 40% off.", "The indices and the reflectance, at normal incidence, hold well below the gap and above the vibrations, and the polarisability is by Clausius and Mossotti's relation. A single permittivity is a mean over directions, and the single index and the reflectance follow from the mean electronic permittivity. The principal indices are listed lowest first, and the birefringence is their spread.", "Tensors have x along a and y in the plane of a and b, and a Born tensor is that of the atom at its site's listed position, with a row for each direction of the field.", "The listed frequencies are harmonic, at Γ and transverse, with each degenerate set given once. Stability away from Γ wasn't calculated.", "The remaining notes are on the crystal's structure and ground state.", "The gap in r²SCAN+rVV10 is typically 20 to 30% too narrow, by our tests."], "caution": "Some of these results are doubtful; see the notes after them.", "values": {"static_permittivity": 8.81, "electronic_permittivity": 6.52, "ionic_permittivity": 2.29, "refractive_index": 2.55, "principal_refractive_indices": [2.39, 2.63, 2.63], "birefringence": 0.241, "reflectance_below_the_gap": 0.191, "electronic_polarisability_Å3_per_formula_unit": 15.8, "static_permittivity_tensor": [[10.1, 0, 0], [0, 10.1, 0], [0, 0, 6.27]], "electronic_permittivity_tensor": [[6.92, 0, 0], [0, 6.92, 0], [0, 0, 5.71]], "born_charges_e": [{"site": "In", "mean": 2.03, "tensor": [[2.43, 0, 0], [0, 2.43, 0], [0, 0, 1.25]]}, {"site": "Ga", "mean": 1.76, "tensor": [[2.22, 0, 0], [0, 2.22, 0], [0, 0, 0.86]]}, {"site": "Se", "mean": -1.82, "tensor": [[-2.28, 0, 0], [0, -2.28, 0], [0, 0, -0.9]]}, {"site": "S", "mean": -1.98, "tensor": [[-2.36, 0, 0], [0, -2.36, 0], [0, 0, -1.21]]}], "infrared_active_frequencies_cm-1": [50, 131, 204, 257, 262, 298], "permittivity_that_each_adds": [0.04, 0.01, 0.93, 0.14, 1.13, 0.04], "other_optical_frequencies_cm-1": [20, 37, 52, 138, 204, 263, 267, 306], "highest_polar_longitudinal_frequency_cm-1": 302}, "structure": {"cell": {"a": 3.807, "c": 16.26}, "sites": [["In", "2d", "1/3", "2/3", 0.1681], ["Ga", "2d", "1/3", "2/3", 0.329], ["Se", "2d", "1/3", "2/3", 0.6008], ["S", "2d", "1/3", "2/3", 0.9059]], "relaxed_in": "r²SCAN+rVV10", "starting_structure": "a calculated one, made by putting other elements into a structure from the Materials Project or the Crystallography Open Database and relaxing it with the learned potential PET-OMat"}, "ground_state": {"method": "r²SCAN+rVV10", "program": "dft", "energy_above_hull_meV_per_atom": 41, "magnetic_order": "none"}, "notes_on_the_results": {"notes": ["The least direct gap is only 1.27 eV in r²SCAN+rVV10, whose gaps are usually too narrow, so the electronic permittivity and the figures that grow with it may be too large. In our tests r²SCAN's ε∞ was 7% above measurement in GaAs, but 29% in Cu₂O, whose band edge has d states.", "Of the 2.29 that the ions add to the mean permittivity, 1.13 comes from the vibration at 262 cm⁻¹ (kinetic energy 79% S and 20% In) and 0.93 from that at 204 cm⁻¹ (53% Ga and 47% Se). The polar vibrations' mean frequency, weighted by what each adds and taken over inverse squares, is 232 cm⁻¹. That leaves out those under 204 cm⁻¹, which together add only 0.05.", "The lowest optical vibration's kinetic energy is 38% In, 27% Se, 24% Ga and 10% S, and the highest one's 65% S and 27% In.", "The lowest vibration at Γ, at 20 cm⁻¹, is too near zero to tell whether the crystal would distort.", "The structure's symmetry forbids piezoelectricity."]}, "run_times": {"this_property": ["r²SCAN+rVV10 finite-difference Γ-point phonons with their ground state (8 atoms, 144 k-points): 4.7 min on 4 vCPUs (AMD EPYC 7R43).", "r²SCAN DFPT permittivity and Born charges with their ground state (8 atoms, 144 k-points, 432-point k-mesh for the density and further k-points of its own for the field's response): 35 s on 16 vCPUs (Intel Xeon).", "Together these used 28 vCPU-minutes."]}}